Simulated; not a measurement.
{"material": "amorphous Ti₉₁Ta₉ oxide", "family": "optical oxide films and glasses", "design": {"base": "Ti", "second": "Ta", "second_percent": 9, "third": null, "third_percent": 0, "fourth": null, "fourth_percent": 0}, "nominal_atomic_percent": {"O": 67.16, "Ta": 2.96, "Ti": 29.89}, "method": "One cell of this glass, which learned potentials quenched from the melt and DFT then relaxed. One cell's values scatter about the glass's. Springs kept the hot anions from pairing. So fast a quench leaves more disorder than a real glass has, and the composition may really crystallise or unmix. VASP then calculated the cells in r²SCAN+rVV10 at one k-point, without spin. A learned potential proposes how the ions follow a strain or a field, and directions in which it slides are pinned. That can leave one cell's modulus a fifth too high. The moduli are Voigt's averages, an upper bound. Neighbours are counted within 1.32 times the cation's usual distance to its three nearest anions, and their means are over the cations. The mean bond length averages each kind of bond's median. The formation energy is from the elements' crystals and molecules, with no correction. The electrons' responses are plain r²SCAN's. The spectrum is of independent electrons on a finer mesh, with the empty bands raised by HSE06's shift. Tauc's line is fitted where α is 30,000 to 200,000 per cm, and no gap is given where it ends well below the cells' lowest transitions. The index is at 633 nm, from ε∞ in a finite field, with that spectrum's dispersion.", "check_against_measurements": {"summary": "Against measurements on dense films and bulk glasses of oxides and oxynitrides, this method's mean error, and its root-mean-square error in a change, were: density 1% low and 5% (45 cases); Young's modulus 18% low and 21% (29 cases); index 1% high and 3% (34 cases); dielectric constant κ 3% low and 37% (76 cases); Tauc gap 13% low and 23% (31 cases, and 1 with no value). Over amorphous materials of all sorts, they were 1% high and 2% for 50 bond lengths, and 1% high and 13% for 53 coordination numbers. No formation energy or thermal conductivity was compared.", "properties": {"density": {"bar": "met", "least_change_taken_as_resolved": "12%"}, "Young's modulus": {"bar": "missed, with an error in a change of 21% (23% among films), against a bar of 11% and 64% for predicting no change", "least_change_taken_as_resolved": "26%"}, "refractive index": {"bar": "missed, with an error in a change of 4.1% among films, against a bar of 3.5% and 19% for predicting no change", "least_change_taken_as_resolved": "7%"}, "dielectric constant κ": {"bar": "missed, with an error in a change of 37% (45% among films), against a bar of 15% and 90% for predicting no change", "least_change_taken_as_resolved": "57%"}, "Tauc gap": {"bar": "missed, with an error in a change of 23%, against a bar of 9% and 39% for predicting no change", "least_change_taken_as_resolved": "26%"}, "mean bond length": {"bar": "missed, with an error in a change of 2.7% among films, against a bar of 2% and 22% for predicting no change", "least_change_taken_as_resolved": "4%"}, "mean coordination number": {"bar": "missed, with an error in a change of 13% (15% among films), against a bar of 10% and 69% for predicting no change", "least_change_taken_as_resolved": "17%"}}}, "atoms_in_the_cell": {"O": 65, "Ta": 2, "Ti": 30}, "density_g_per_cm3": 4.281, "youngs_modulus_gpa": 102.721, "mean_coordination": 5.812, "mean_bond_length_angstrom": 1.949, "formation_energy_ev_per_atom": -3.275, "bulk_modulus_gpa": 62.089, "shear_modulus_gpa": 41.952, "failures": [], "structure_from_the_learned_potential": {"cubic_cell_side_angstrom": 10.356, "positions_angstrom": {"O": [[7.17, 9.498, 1.715], [5.65, 4.962, 2.789], [0.818, 4.842, 8.685], [6.261, 1.485, 0.835], [9.591, 6.089, 7.026], [7.451, 7.058, 1.634], [9.697, 7.667, 10.258], [3.656, 10.226, 5.133], [1.0, 10.112, 4.244], [6.374, 9.51, 9.433], [1.661, 4.644, 6.039], [8.851, 10.296, 10.016], [0.898, 4.501, 3.477], [9.375, 2.68, 3.861], [4.502, 7.372, 4.979], [8.777, 2.444, 9.642], [1.169, 2.98, 0.79], [4.691, 8.292, 7.401], [3.354, 2.745, 4.236], [5.864, 4.457, 0.091], [9.308, 8.307, 4.931], [5.772, 9.428, 3.714], [7.606, 1.941, 5.755], [9.562, 1.67, 1.623], [9.766, 9.474, 2.449], [9.699, 3.313, 6.716], [8.792, 5.348, 4.798], [8.483, 8.641, 7.629], [2.483, 10.017, 7.427], [3.086, 5.744, 2.738], [2.814, 8.53, 9.905], [6.601, 7.111, 9.358], [7.507, 3.976, 7.721], [5.205, 5.158, 7.866], [3.528, 0.575, 2.549], [0.932, 7.845, 7.956], [3.348, 2.111, 10.25], [0.63, 10.226, 9.077], [3.205, 4.86, 10.347], [4.832, 7.032, 1.004], [4.192, 3.226, 1.902], [1.928, 1.853, 6.047], [6.811, 4.079, 4.625], [8.391, 0.172, 4.201], [9.985, 0.346, 6.609], [2.92, 6.594, 7.309], [7.487, 0.916, 7.808], [8.549, 4.635, 2.15], [6.606, 9.502, 6.214], [9.686, 7.144, 2.69], [6.764, 6.824, 6.729], [1.617, 0.45, 0.907], [5.883, 1.824, 3.413], [0.32, 5.19, 1.061], [5.007, 2.677, 6.113], [5.737, 2.173, 8.869], [4.78, 9.507, 1.086], [3.109, 3.362, 7.979], [8.548, 5.227, 9.609], [1.27, 1.918, 3.07], [7.255, 7.159, 4.134], [0.696, 2.308, 8.749], [3.971, 4.954, 5.32], [2.047, 8.317, 2.448], [1.374, 7.015, 4.838]], "Ta": [[9.423, 3.829, 8.504], [2.84, 9.408, 1.215]], "Ti": [[2.617, 2.107, 1.749], [0.564, 8.259, 3.681], [5.153, 3.349, 3.883], [1.04, 5.99, 7.197], [1.085, 0.882, 7.466], [3.171, 3.354, 6.205], [4.617, 6.319, 6.531], [6.601, 8.392, 7.857], [4.282, 5.387, 1.485], [2.186, 5.468, 4.3], [6.449, 2.487, 7.182], [5.099, 2.735, 0.154], [5.701, 0.268, 2.402], [10.278, 3.677, 2.238], [10.275, 1.236, 10.286], [4.994, 9.038, 5.301], [7.36, 5.458, 3.358], [9.853, 8.744, 8.892], [2.459, 0.988, 4.433], [7.275, 0.797, 9.621], [8.199, 8.42, 2.958], [6.205, 8.156, 0.616], [9.257, 6.165, 0.938], [6.609, 5.268, 8.987], [8.613, 3.482, 5.218], [9.925, 0.787, 3.241], [2.212, 3.668, 9.538], [8.439, 6.91, 5.78], [8.236, 0.141, 6.029], [2.788, 8.4, 8.093]]}}, "structure_relaxed_by_dft": {"cubic_cell_side_angstrom": 10.325, "positions_angstrom": {"O": [[7.185, 9.576, 1.608], [5.634, 5.007, 2.815], [0.835, 4.819, 8.666], [6.233, 1.497, 0.845], [9.575, 6.036, 7.05], [7.369, 7.107, 1.673], [9.635, 7.657, 10.211], [3.726, 10.143, 5.019], [0.971, 10.092, 4.23], [6.328, 9.485, 9.416], [1.693, 4.617, 6.038], [8.843, 10.266, 9.905], [0.863, 4.498, 3.474], [9.341, 2.67, 3.859], [4.539, 7.283, 4.914], [8.709, 2.423, 9.589], [1.198, 3.013, 0.818], [4.698, 8.285, 7.316], [3.312, 2.73, 4.192], [5.857, 4.493, 0.086], [9.322, 8.336, 5.021], [5.974, 9.315, 3.627], [7.636, 1.921, 5.767], [9.524, 1.689, 1.608], [9.675, 9.451, 2.452], [9.733, 3.278, 6.703], [8.768, 5.346, 4.832], [8.452, 8.563, 7.587], [2.501, 9.984, 7.34], [3.054, 5.709, 2.735], [2.847, 8.536, 9.846], [6.506, 7.094, 9.327], [7.511, 3.959, 7.645], [5.17, 5.032, 7.787], [3.513, 0.593, 2.531], [0.954, 7.824, 7.913], [3.356, 2.089, 10.267], [0.701, 10.172, 9.064], [3.237, 4.83, 10.291], [4.766, 7.038, 1.014], [4.214, 3.264, 1.917], [1.931, 1.805, 5.997], [6.791, 4.069, 4.634], [8.342, 0.17, 4.178], [9.955, 0.339, 6.659], [2.95, 6.568, 7.275], [7.359, 0.825, 7.76], [8.49, 4.643, 2.156], [6.642, 9.373, 6.125], [9.596, 7.134, 2.719], [6.74, 6.742, 6.779], [1.566, 0.461, 0.941], [5.836, 1.818, 3.44], [0.274, 5.198, 1.05], [4.981, 2.617, 6.078], [5.761, 2.211, 8.86], [4.76, 9.487, 1.126], [3.064, 3.243, 7.952], [8.485, 5.217, 9.572], [1.26, 1.907, 3.075], [7.276, 7.168, 4.195], [0.683, 2.288, 8.771], [4.003, 4.881, 5.267], [1.979, 8.298, 2.422], [1.36, 6.98, 4.834]], "Ta": [[9.395, 3.825, 8.476], [2.807, 9.389, 1.214]], "Ti": [[2.618, 2.153, 1.789], [0.48, 8.213, 3.69], [5.122, 3.394, 3.877], [1.051, 5.983, 7.186], [1.113, 0.884, 7.461], [3.16, 3.305, 6.17], [4.645, 6.258, 6.5], [6.551, 8.414, 7.86], [4.267, 5.386, 1.487], [2.17, 5.442, 4.303], [6.429, 2.465, 7.132], [5.088, 2.766, 0.155], [5.692, 0.311, 2.393], [10.218, 3.684, 2.229], [10.263, 1.204, 10.253], [5.05, 8.948, 5.184], [7.346, 5.481, 3.399], [9.833, 8.728, 8.846], [2.454, 0.939, 4.404], [7.255, 0.83, 9.599], [8.044, 8.547, 2.971], [6.149, 8.15, 0.617], [9.186, 6.188, 0.968], [6.585, 5.261, 8.916], [8.604, 3.482, 5.237], [9.887, 0.814, 3.227], [2.211, 3.642, 9.509], [8.405, 6.928, 5.831], [8.234, 0.087, 6.015], [2.814, 8.383, 8.04]]}}, "run_times": ["melt and quench on the learned potential PET-MAD-S 1.6, 6 runs (97 to 101 atoms): 7,285 to 7,803 s each on 4 vCPUs (AMD EPYC).", "r²SCAN+rVV10 relaxation in VASP, 6 runs (97 to 101 atoms): 778 to 4,375 s each on 16 vCPUs (AMD EPYC, Intel Xeon).", "r²SCAN response to a field in VASP, 4 runs (97 to 101 atoms): 805 to 1,742 s each on 16 vCPUs (AMD EPYC, Intel Xeon).", "r²SCAN+rVV10 force constants in VASP, 4 runs (97 to 101 atoms): 561 to 3,274 s each on 16 vCPUs (AMD EPYC, Intel Xeon).", "r²SCAN+rVV10 elastic constants in VASP, 6 runs (97 to 101 atoms): 1,169 to 2,412 s each on 16 vCPUs (AMD EPYC, Intel Xeon).", "HSE06 levels in VASP, 4 runs (97 to 101 atoms): 180 to 330 s each on 16 vCPUs (AMD EPYC, Intel Xeon).", "r²SCAN optical spectrum in VASP, 4 runs (97 to 101 atoms): 618 to 795 s each on 16 vCPUs (AMD EPYC, Intel Xeon)."]}